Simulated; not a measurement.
{"formula": "Ca2AgIrO6", "space_group": "P1", "property": "altermagnetism and spin splitting", "method": {"name": "r²SCAN", "program": "dft", "known_error": "Its classing of a given order agreed with a second analysis for all 137 antiferromagnets in our tests, so it is as sure as the calculated order and structure."}, "notes": ["These values belong to the calculated collinear order, which may well not be the real one, and another order would have others.", "The values leave out spin–orbit coupling.", "The remaining notes are on the crystal's structure and ground state.", "The magnetic orders were compared without spin–orbit coupling, which is strong on Ir, and can change which is lowest.", "r²SCAN can choose the wrong magnetic order, or give one to a crystal that really has none."], "caution": "The crystal's structure or ground state is in some doubt; see the notes after the results.", "values": {"is_altermagnet": false, "largest_spin_moment_within_a_sphere_μB": 0.93}, "structure": {"cell": {"a": 5.47, "b": 5.546, "c": 5.719, "alpha": 61.97, "beta": 61.86, "gamma": 89.99}, "sites": [["Ag", "1a", 0, 0, 0], ["Ca", "1a", 0.2364, 0.6761, 0.5318], ["Ca", "1a", 0.7299, 0.19, 0.5286], ["Ir", "1a", 0.5153, 0.5344, 0.9658], ["O", "1a", 0.2011, 0.336, 0.3859], ["O", "1a", 0.3114, 0.8035, 0.8195], ["O", "1a", 0.3832, 0.3206, 0.8428], ["O", "1a", 0.6303, 0.8058, 0.0465], ["O", "1a", 0.7727, 0.3271, 0.0497], ["O", "1a", 0.8384, 0.7751, 0.5364]], "relaxed_in": "r²SCAN", "starting_structure": "a calculated one from the Alexandria database"}, "ground_state": {"method": "r²SCAN", "program": "dft", "energy_above_hull_meV_per_atom": 57, "magnetic_order": "antiferromagnetic", "kind_of_order_is_decided_in_this_method": false}, "notes_on_the_results": {"notes": ["In the calculated order, spins are parallel out to 5.55 Å, and opposed in all of the Ir–Ir pairs at 5.72 Å and in all at 5.75 Å. The real crystal's pattern can be another.", "It isn't an altermagnet, since a translation takes one spin's atoms to the other's, which makes the two spins' bands the same at every k-point. None of the orders that were searched is one.", "The remaining notes are on the crystal's structure and ground state.", "The crystal's relaxation began in space group R3 with 10 atoms in the primitive cell, and didn't keep that symmetry.", "The magnetic order is undecided, since the states that were compared may fill their orbitals differently.", "Against the structure on which the magnetic orders were first compared, the lowest one's relaxation strains the crystal by up to 5.9% and shifts atoms by up to 0.12 Å.", "Without a U, the gap in r²SCAN of a compound with moments on an open d shell can be several times too narrow."]}}